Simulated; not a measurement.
{"material": "amorphous SiO₂/largely crystalline HfO₂ with an oxide layer of 50% Gd and 50% Ti", "family": "dipole layers between amorphous silica and largely crystalline hafnia", "design": {"dopant": "Gd", "codopant": "Ti", "share": 50}, "added_cations_1e14_per_cm2": {"Gd": 3.63, "Ti": 3.63}, "method": "Learned potentials made this structure. NEP89 quenched the two films, and PET-MAD relaxed them, and then, with every mass set to 25 u, melted the middle of the stack at 5000 K, held it at 3200 K for 4.5 ps, cooled it to 1400 K in 9 ps and then to 100 K, and relaxed it. r²SCAN in VASP at 420 eV (PAW, Γ point, dipole correction) then relaxed it for up to 12 steps, towards 0.12 eV/Å. Atoms tagged 0 stayed where the potentials put them, and those tagged 2 moved as one body. A threshold shift is the vacuum step of a blank, which is the same stack with a layer of HfO₂, less this stack's. The learned potential is poor for open 4f shells, so it melted Y in place of Gd, and only the DFT relaxation tells the two apart. There Gd is trivalent, with its 4f electrons held in the core, so their levels are left out of the gap. Our DFT code has no PAW file of Eu, Gd or Yb with 4f in the core, so VASP calculated these cells. The undoped ones are our DFT code's.", "check_against_measurements": "This method missed its check: for six elements, differences between mean shifts were 0.32 V off, where 0.25 was allowed and predicting no change gives 0.44. That supports a large change's direction, and not its size. The other quantities are unchecked. Measured with Gd alone, in other stacks: about −0.35 V from a cap of unknown dose, though +0.11 V without the gate's silicon overlayer (Caraveo-Frescas et al., Applied Physics Letters, 2012). Measured with Ti alone, in other stacks: about +0.25 V for 1 nm of its oxide (Maeng et al., Applied Physics Letters 96, 082905, 2010).", "limits": "There is no silicon channel, gate metal or fixed charge, and the layer was put at the interface by hand. The potentials have no explicit long-range electrostatics. PET-MAD's energies favour large dipoles more than r²SCAN's do, so it probably exaggerates differences between layers. The slab's free faces can set its gap. The melt's height is fixed by an assumed volume for each oxide, which the added thickness mostly repeats.", "note": "This is one small glass. Its step scatters from glass to glass by 0.6 to 1.2 V, depending on the layer, so only the mean of many is a prediction. A state's shares are of its weight inside VASP's PAW spheres, and another division would give other shares.", "zero_of_the_shifts": "The blank only adds HfO₂ to HfO₂, which should shift nothing, yet its vacuum step lies 0.26 ± 0.05 V from that of the stack with no layer, for an unknown cause. So the zero of these shifts is unsure by about that much, and those from the blank were mostly more negative than the measured ones.", "threshold_shift_of_all_cells_V": {"mean": -0.309, "standard_error": 0.072, "cells": 126, "mean_from_the_stack_with_no_layer": -0.04}, "r2SCAN": {"vacuum_step_hafnia_less_silica_eV": -0.806, "slab_gap_eV": 3.107, "highest_filled_state_shares": {"O": 0.95, "Si": 0.0, "Hf": 0.05, "Gd": 0.0, "Ti": 0.0}, "lowest_empty_state_shares": {"O": 0.08, "Si": 0.01, "Hf": 0.01, "Gd": 0.01, "Ti": 0.89}, "threshold_shift_V": -0.201, "largest_force_left_eV_per_angstrom": 0.471, "dopants": {"Gd": {"effective_coordination_number": 5.83, "oxygen_bond_angstrom": 2.312, "share_of_its_oxygens_on_Si": 0.42, "share_of_its_oxygens_on_Hf": 0.54}, "Ti": {"effective_coordination_number": 4.53, "oxygen_bond_angstrom": 1.884, "share_of_its_oxygens_on_Si": 0.39, "share_of_its_oxygens_on_Hf": 0.44}}, "Si_O_Si_bridges": 42, "oxygens_on_one_Si": 12, "O_O_bonds": 0}, "structure_from_the_learned_potentials": {"cell_angstrom": [10.5, 10.5, 29.0], "elements": "O Si O Si O O O O O O Si O Si O O O O Si O Si O O O Si O O Si O O O O Si Si Si O O Si O Si O O O O O O O Si Si Si O Si O Si Si O Si O O O O Si O Si Si O O O O O O Si O O Hf O O Hf Hf Hf Hf O Hf O O Hf O Hf Hf Hf Hf O Hf O O O Hf O O Hf Hf O O O O O O O O O O O Hf Hf O O O O O Hf O Hf Hf O Hf Hf O O O Hf O O O O O O O Hf O O O O O O O O O O O O Gd Ti Gd O Ti O O O Ti Ti Gd Gd O O O O O", "tags": "0111001110100100101001000110011000001110001100011101000001111011111110112112122221121222211112211221122221221212112122212112111222211211111212111111111111111111111111", "positions_angstrom": [[3.092, 1.121, 7.567], [1.19, 9.172, 10.486], [5.331, 5.625, 9.788], [7.0, 10.38, 10.737], [2.183, 6.984, 5.776], [3.866, 6.94, 7.817], [1.909, 1.968, 9.748], [0.068, 7.994, 10.141], [3.116, 1.181, 11.971], [9.058, 6.115, 8.485], [4.41, 0.394, 12.586], [5.565, 9.463, 7.409], [1.804, 0.98, 8.533], [0.338, 5.21, 10.159], [3.583, 2.873, 5.753], [0.832, 9.074, 6.415], [9.702, 2.728, 10.118], [8.568, 6.41, 6.975], [1.86, 9.901, 9.198], [7.041, 9.083, 7.97], [3.903, 4.361, 8.05], [0.849, 0.053, 11.386], [1.005, 6.893, 8.088], [4.42, 4.039, 6.536], [9.868, 6.897, 6.086], [4.59, 7.026, 11.815], [7.681, 8.331, 15.322], [9.535, 0.22, 5.406], [8.294, 2.97, 8.036], [1.082, 2.957, 11.78], [5.472, 10.438, 11.423], [8.001, 0.454, 5.939], [0.483, 0.132, 6.141], [3.167, 1.306, 5.962], [6.786, 10.088, 5.201], [8.024, 4.979, 6.352], [2.998, 6.806, 11.541], [7.062, 5.865, 11.858], [7.829, 4.426, 12.002], [7.524, 7.674, 7.217], [7.779, 2.079, 5.761], [0.487, 0.898, 7.588], [7.017, 9.158, 9.603], [1.29, 3.903, 14.233], [7.997, 10.326, 7.468], [5.934, 3.531, 6.743], [3.774, 6.914, 6.172], [8.156, 2.613, 9.623], [1.687, 1.522, 11.304], [3.867, 9.803, 13.696], [7.532, 3.424, 6.684], [7.278, 3.652, 13.328], [3.947, 5.738, 8.923], [5.308, 9.598, 5.812], [4.627, 8.132, 5.461], [0.841, 7.464, 6.564], [4.285, 0.281, 5.394], [7.348, 1.236, 9.871], [8.121, 10.254, 11.88], [8.949, 8.69, 16.319], [10.443, 3.859, 11.031], [4.343, 5.45, 5.708], [10.459, 6.539, 9.277], [5.51, 5.728, 11.41], [7.409, 3.685, 10.604], [2.499, 5.933, 12.796], [2.843, 6.079, 10.093], [2.204, 8.281, 11.534], [8.244, 6.909, 14.807], [1.712, 0.873, 5.33], [1.876, 5.363, 14.24], [9.43, 4.509, 12.132], [3.71, 3.143, 21.792], [6.608, 8.524, 18.305], [2.836, 3.533, 17.759], [8.91, 8.389, 23.746], [1.292, 8.396, 18.435], [10.207, 3.138, 23.375], [2.296, 8.391, 22.274], [4.959, 3.139, 23.376], [6.431, 10.139, 21.984], [6.522, 1.482, 18.236], [7.337, 9.581, 14.341], [8.959, 6.638, 21.789], [9.129, 10.158, 19.723], [8.91, 1.391, 23.746], [10.207, 6.638, 23.374], [10.208, 10.138, 23.375], [7.544, 1.389, 22.271], [9.978, 6.831, 15.877], [2.515, 10.103, 18.207], [3.907, 3.19, 19.636], [7.83, 1.423, 20.131], [8.959, 10.138, 21.789], [3.661, 8.392, 23.75], [6.556, 4.835, 18.599], [10.336, 6.896, 17.93], [3.661, 4.895, 23.751], [2.295, 4.892, 22.275], [3.796, 6.542, 19.66], [10.157, 4.907, 16.221], [0.851, 4.889, 23.797], [3.661, 1.392, 23.749], [8.911, 4.89, 23.747], [1.182, 6.641, 21.986], [5.274, 3.297, 18.001], [8.961, 3.139, 21.788], [6.104, 8.388, 23.795], [2.59, 8.386, 20.145], [6.432, 3.138, 21.986], [7.721, 10.216, 18.26], [4.958, 10.138, 23.376], [1.21, 1.301, 18.369], [7.789, 8.41, 20.108], [6.103, 1.388, 23.797], [0.075, 2.933, 18.03], [1.182, 3.139, 21.987], [1.182, 10.141, 21.986], [7.545, 4.889, 22.271], [10.36, 1.313, 19.927], [2.294, 1.39, 22.275], [9.118, 6.678, 19.666], [4.933, 4.414, 12.238], [7.544, 8.389, 22.272], [3.969, 10.111, 19.568], [2.446, 6.741, 18.191], [5.218, 10.128, 17.869], [3.71, 10.14, 21.791], [4.958, 6.638, 23.375], [6.431, 6.638, 21.984], [3.71, 6.642, 21.791], [2.559, 4.838, 20.111], [10.207, 4.935, 19.766], [0.853, 8.389, 23.799], [9.02, 0.797, 15.515], [2.545, 1.55, 19.966], [9.23, 3.092, 19.673], [7.794, 4.905, 20.195], [5.115, 4.916, 20.017], [0.853, 1.388, 23.799], [4.9, 5.83, 17.632], [6.103, 4.888, 23.797], [5.054, 8.218, 19.541], [2.906, 5.481, 15.521], [6.326, 8.306, 16.248], [10.451, 10.152, 18.046], [9.51, 1.842, 13.322], [5.047, 1.402, 19.722], [10.336, 8.406, 19.907], [1.834, 8.695, 14.113], [5.525, 3.334, 13.622], [1.063, 4.933, 18.098], [5.198, 1.483, 13.544], [8.943, 0.245, 13.532], [10.487, 9.739, 14.083], [1.02, 1.146, 16.232], [6.368, 1.477, 16.294], [10.302, 10.2, 16.083], [4.071, 4.531, 16.659], [5.502, 10.342, 15.486], [10.244, 2.834, 15.299], [7.807, 3.208, 18.218], [7.563, 6.622, 18.23], [1.118, 8.565, 16.196], [5.054, 3.908, 15.227], [0.852, 6.67, 14.384]]}, "structure_after_r2SCAN": {"cell_angstrom": [10.5, 10.5, 29.0], "elements": "O Si O Si O O O O O O Si O Si O O O O Si O Si O O O Si O O Si O O O O Si Si Si O O Si O Si O O O O O O O Si Si Si O Si O Si Si O Si O O O O Si O Si Si O O O O O O Si O O Hf O O Hf Hf Hf Hf O Hf O O Hf O Hf Hf Hf Hf O Hf O O O Hf O O Hf Hf O O O O O O O O O O O Hf Hf O O O O O Hf O Hf Hf O Hf Hf O O O Hf O O O O O O O Hf O O O O O O O O O O O O Gd Ti Gd O Ti O O O Ti Ti Gd Gd O O O O O", "tags": "0111001110100100101001000110011000001110001100011101000001111011111110112112122221121222211112211221122221221212112122212112111222211211111212111111111111111111111111", "positions_angstrom": [[3.092, 1.121, 7.567], [1.209, 9.21, 10.446], [5.327, 5.639, 9.786], [6.974, 10.45, 10.619], [2.183, 6.984, 5.776], [3.866, 6.94, 7.817], [1.717, 2.07, 9.652], [0.07, 8.055, 10.109], [3.168, 1.459, 11.66], [9.058, 6.115, 8.485], [4.42, 0.721, 12.348], [5.565, 9.463, 7.409], [1.804, 0.98, 8.533], [0.388, 5.266, 10.149], [3.583, 2.873, 5.753], [0.832, 9.074, 6.415], [9.686, 2.862, 10.094], [8.568, 6.41, 6.975], [1.893, 9.941, 9.186], [7.041, 9.083, 7.97], [3.903, 4.361, 8.05], [0.955, 0.096, 11.418], [1.005, 6.893, 8.088], [4.42, 4.039, 6.536], [9.868, 6.897, 6.086], [4.597, 7.093, 11.792], [7.337, 9.024, 15.038], [9.535, 0.22, 5.406], [8.294, 2.97, 8.036], [1.026, 3.027, 11.803], [5.456, 10.608, 11.27], [8.001, 0.454, 5.939], [0.483, 0.132, 6.141], [3.167, 1.306, 5.962], [6.786, 10.088, 5.201], [8.024, 4.979, 6.352], [3.013, 6.897, 11.511], [7.098, 6.016, 11.742], [7.81, 4.572, 12.034], [7.524, 7.674, 7.217], [7.779, 2.079, 5.761], [0.487, 0.898, 7.588], [6.987, 9.163, 9.583], [0.796, 4.462, 14.01], [7.997, 10.326, 7.468], [5.934, 3.531, 6.743], [3.774, 6.914, 6.172], [8.136, 2.694, 9.647], [1.648, 1.658, 11.217], [3.75, 10.217, 13.473], [7.532, 3.424, 6.684], [7.37, 4.12, 13.572], [3.947, 5.738, 8.923], [5.308, 9.598, 5.812], [4.627, 8.132, 5.461], [0.841, 7.464, 6.564], [4.285, 0.281, 5.394], [7.342, 1.296, 9.771], [8.111, 10.292, 11.723], [8.608, 9.423, 16.013], [10.408, 3.966, 11.047], [4.343, 5.45, 5.708], [10.455, 6.567, 9.277], [5.534, 5.799, 11.405], [7.378, 3.686, 10.716], [2.428, 6.095, 12.758], [2.854, 6.124, 10.086], [2.244, 8.377, 11.455], [7.934, 7.649, 14.463], [1.712, 0.873, 5.33], [1.474, 5.876, 14.076], [9.407, 4.752, 12.054], [3.414, 3.984, 21.367], [6.336, 9.368, 17.981], [2.437, 4.022, 17.519], [8.614, 9.23, 23.322], [0.984, 9.225, 18.063], [9.911, 3.979, 22.95], [2.0, 9.232, 21.849], [4.663, 3.98, 22.951], [6.134, 10.98, 21.559], [6.198, 2.319, 17.832], [6.946, 10.278, 14.079], [8.663, 7.478, 21.364], [8.856, 11.026, 19.304], [8.614, 2.232, 23.321], [9.911, 7.479, 22.949], [9.912, 10.978, 22.95], [7.248, 2.229, 21.846], [9.687, 7.639, 15.487], [2.235, 10.948, 17.79], [3.593, 3.97, 19.3], [7.518, 2.28, 19.684], [8.663, 10.978, 21.364], [3.365, 9.232, 23.325], [6.237, 5.674, 18.216], [10.037, 7.714, 17.542], [3.364, 5.736, 23.326], [1.998, 5.732, 21.85], [3.502, 7.354, 19.25], [9.736, 5.745, 15.849], [0.555, 5.73, 23.372], [3.364, 2.233, 23.324], [8.614, 5.731, 23.322], [0.886, 7.481, 21.561], [4.931, 4.099, 17.659], [8.665, 3.98, 21.363], [5.808, 9.229, 23.37], [2.286, 9.258, 19.74], [6.136, 3.979, 21.561], [7.428, 11.098, 17.829], [4.662, 10.979, 22.951], [0.963, 2.19, 17.944], [7.502, 9.278, 19.698], [5.807, 2.229, 23.372], [-0.324, 3.703, 17.55], [0.885, 3.98, 21.562], [0.886, 10.982, 21.562], [7.249, 5.729, 21.846], [10.076, 2.188, 19.507], [1.998, 2.231, 21.85], [8.835, 7.498, 19.252], [5.1, 4.494, 12.305], [7.248, 9.23, 21.847], [3.639, 10.949, 19.189], [2.136, 7.588, 17.832], [4.961, 11.005, 17.507], [3.414, 10.981, 21.366], [4.662, 7.479, 22.95], [6.135, 7.479, 21.559], [3.414, 7.482, 21.366], [2.277, 5.658, 19.681], [9.892, 5.74, 19.31], [0.556, 9.23, 23.374], [8.669, 1.482, 15.192], [2.266, 2.299, 19.631], [8.903, 3.921, 19.233], [7.498, 5.709, 19.777], [4.826, 5.735, 19.641], [0.556, 2.229, 23.374], [4.512, 6.583, 17.28], [5.807, 5.728, 23.372], [4.732, 9.046, 19.111], [2.286, 5.977, 15.507], [5.995, 8.998, 15.98], [10.189, 10.979, 17.69], [9.017, 2.311, 12.802], [4.774, 2.222, 19.325], [10.017, 9.236, 19.512], [1.597, 9.348, 13.757], [5.608, 3.596, 13.891], [0.779, 5.718, 17.619], [5.158, 1.846, 13.284], [8.61, 0.729, 13.278], [10.209, 10.391, 13.834], [0.699, 1.919, 15.84], [5.917, 2.474, 15.763], [10.049, 10.968, 15.749], [3.746, 5.161, 16.404], [5.138, 11.011, 15.236], [9.62, 3.607, 15.012], [7.451, 4.042, 17.772], [7.229, 7.453, 17.892], [0.82, 9.3, 15.86], [4.714, 4.719, 14.976], [0.616, 7.311, 14.004]]}, "run_times": ["melt and quench of 2 cells with the learned potential PET-MAD, 64 runs (166 atoms): 3,699 to 5,642 s each on 4 vCPUs (AMD EPYC).", "r²SCAN relaxation in VASP, 128 runs (166 atoms): 1,316 to 18,866 s each on 16 vCPUs (AMD EPYC, Intel Xeon).", "HSE06 single point in VASP, 4 runs (166 atoms): 1,279 to 2,992 s each on 16 vCPUs (AMD EPYC, Intel Xeon)."]}